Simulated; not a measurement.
{"formula": "Sr2HfS4", "space_group": "Pbam", "property": "Seebeck coefficient against doping and temperature", "of": {"carriers": "electrons"}, "method": {"name": "Boltzmann equation at a constant relaxation time, on r²SCAN's bands with spin–orbit coupling and without rVV10", "program": "The DFT code and BoltzTraP2 26.3.1", "known_error": "In our only tests with gaps over 1 eV in r²SCAN, on three oxides and TiCoSb, whose gaps reach 2.2 eV, it fell short of all 14 measured coefficients, typically by a third. Our checks add no k-points between the lines that a note describes, so a value can occasionally be off by several times what they show, above all where many bands cross near an edge, as in a supercell."}, "notes": ["Each mass is that of one parabolic band with as many electrons and the same conductivity or Seebeck coefficient.", "While one sign of carrier conducts, the coefficient depends on how the relaxation time changes with energy, and not on its length. The second set of values has scattering in proportion to the density of states, which in doped crystals missed measurements by more, nearly always falling short, and sometimes had the wrong sign.", "Doping only moves the Fermi level in the static crystal's bands, which is crude at 10²¹ per cm³. Phonon drag and polarons are left out, and whether the crystal can be so doped or so heated isn't calculated.", "The remaining notes are on the crystal's structure and ground state.", "The gap in r²SCAN+rVV10 is typically 20 to 30% too narrow, by our tests."], "caution": "Some of these results are doubtful; see the notes after them.", "structure": {"cell": {"a": 7.314, "b": 11.854, "c": 3.977}, "sites": [["Sr", "4g", 0.089, 0.3194, 0], ["Hf", "2b", 0, 0, 0.5], ["S", "4g", 0.2208, 0.0505, 0], ["S", "4h", 0.1231, 0.8033, 0.5]], "relaxed_in": "r²SCAN+rVV10", "starting_structure": "a calculated one from the Alexandria database"}, "values": {"net_doping_per_cm3": [1e+18, 1e+19, 1e+20, 1e+21], "seebeck_coefficient_microvolt_per_K": {"300 K": [-492, -297, -131, -46], "600 K": [-604, -407, -222, -74], "900 K": [-662, -464, -271, -94]}, "seebeck_coefficient_with_scattering_by_density_of_states_microvolt_per_K": {"300 K": [-432, -238, -74, -53], "600 K": [-528, -332, -150, -78], "900 K": [-598, -401, -214, -94]}, "seebeck_coefficient_by_axis_microvolt_per_K": {"a": {"300 K": [-479, -284, -113, 13], "600 K": [-564, -367, -176, -5], "900 K": [-606, -408, -213, -27]}, "b": {"300 K": [-475, -280, -105, 29], "600 K": [-550, -352, -159, 20], "900 K": [-589, -391, -194, -9]}, "c": {"300 K": [-496, -301, -137, -51], "600 K": [-614, -417, -232, -80], "900 K": [-672, -474, -281, -99]}}, "conductivity_over_relaxation_time_1e18_per_ohm_m_s": {"300 K": [0.044, 0.44, 4.1, 32], "600 K": [0.039, 0.39, 3.8, 31], "900 K": [0.036, 0.36, 3.5, 30]}, "conductivity_over_relaxation_time_by_axis_1e18_per_ohm_m_s": {"a": {"300 K": [0.019, 0.18, 1.6, 5.2], "600 K": [0.014, 0.14, 1.2, 4.6], "900 K": [0.0099, 0.098, 0.9, 4.0]}, "b": {"300 K": [0.011, 0.11, 0.92, 1.8], "600 K": [0.0075, 0.074, 0.64, 1.7], "900 K": [0.005, 0.05, 0.44, 1.5]}, "c": {"300 K": [0.1, 1.0, 9.9, 90], "600 K": [0.097, 0.96, 9.5, 87], "900 K": [0.092, 0.92, 9.1, 83]}}, "undoped_seebeck_coefficient_microvolt_per_K": {"900 K": -265}, "undoped_seebeck_coefficient_with_scattering_by_density_of_states_microvolt_per_K": {"900 K": -205}, "undoped_seebeck_coefficient_by_axis_microvolt_per_K": {"a": {"900 K": 219}, "b": {"900 K": 878}, "c": {"900 K": -694}}, "undoped_conductivity_over_relaxation_time_1e18_per_ohm_m_s": {"900 K": 7.7e-05}, "undoped_conductivity_over_relaxation_time_by_axis_1e18_per_ohm_m_s": {"a": {"900 K": 3.1e-05}, "b": {"900 K": 4.5e-05}, "c": {"900 K": 0.00016}}, "undoped_carriers_of_each_sign_per_cm3": {"900 K": 1300000000000000.0}, "fermi_level_above_the_conduction_band_bottom_eV": {"300 K": [-0.08, -0.02, 0.07, 0.26], "600 K": [-0.23, -0.1, 0.03, 0.25], "900 K": [-0.4, -0.22, -0.03, 0.24]}, "conductivity_mass_in_electron_masses": {"300 K": [0.64, 0.65, 0.68, 0.88], "600 K": [0.72, 0.72, 0.75, 0.91], "900 K": [0.79, 0.79, 0.81, 0.95]}, "seebeck_mass_in_electron_masses": {"300 K": [0.99, 1.0, 1.1, 1.6], "600 K": [1.2, 1.2, 1.2, 1.3], "900 K": [1.2, 1.2, 1.3, 1.1]}, "highest_power_factor_over_relaxation_time_1e10_W_per_m_K2_s": {"300 K": 8.9, "600 K": 24, "900 K": 35}, "doping_at_that_power_factor_per_cm3": {"300 K": 6e+20, "600 K": 4e+20, "900 K": 4e+20}, "seebeck_coefficient_at_that_power_factor_microvolt_per_K": {"300 K": -67, "600 K": -131, "900 K": -161}, "with_a_coefficient_of_at_least_100_microvolt_per_K": {"highest_power_factor_over_relaxation_time_1e10_W_per_m_K2_s": {"300 K": 7.6}, "doping_at_that_power_factor_per_cm3": {"300 K": 2e+20}, "seebeck_coefficient_at_that_power_factor_microvolt_per_K": {"300 K": -100}}, "gap_of_these_bands_eV": 1.82}, "ground_state": {"method": "r²SCAN+rVV10", "program": "dft", "energy_above_hull_meV_per_atom": 30, "magnetic_order": "none"}, "notes_on_the_results": {"notes": ["The bands have a gap of 1.82 eV, against a gap of 1.83 eV without spin–orbit coupling.", "Within 0.3 eV of their bottom, the conduction bands have minima at Γ (one valley).", "The sums count the calculated bands' states within 1.2 eV of the band edges, with BoltzTraP2's limit on the Fermi function's argument (fd._FD_XMAX) set to 60. For the second set, our script finds the mean squared velocity at each energy in bins of 0.005 meV, on up to eight randomly shifted k-meshes.", "BoltzTraP2 interpolated the bands from 561 k-points that symmetry leaves distinct, and misses further points near the edges by about 1 meV. The crystal's lattice planes lie up to 11.9 Å apart, so each k-point near a band edge was put on a line of 16 across the zone, at right angles to those planes. As a check, the sums were repeated with lines of half as many, and with a Fourier series that is smoother from one line to the next, each time with other random shifts. That changes the given tables of Seebeck coefficients and conductivities by 3% or less, with a coefficient's size taken as at least 86 μV/K and at most 500.", "The undoped values hang on the gap, and the coefficient above all on the assumption that electrons and holes have the same relaxation time. At 900 K they hold only for a perfect crystal, since a real one's defects can outnumber so few carriers. At 300 and 600 K so few carriers cross the gap that they aren't given.", "The values without an axis are for grains of all orientations side by side. It can conduct under 5% as well along a and along b as it does at best, so the coefficient there is of little use.", "The highest power factor is sought among the dopings of 10¹⁷ to 10²¹ per cm³ that give the coefficient the carriers' own sign, and leave the Fermi level within 0.5 eV of the gap. At 300 K its coefficient is under 100 μV/K in size, so the carriers' own conduction of heat would leave a poor thermoelectric."]}, "run_times": {"this_property": ["r²SCAN single point, 2 runs (14 atoms): 11 s (24 k-points) and 21 s (112 k-points) on 4 vCPUs (AMD EPYC).", "r²SCAN single point with band energies (14 atoms, 24 k-points, bands at 70 k-points): 16 s on 16 vCPUs (AMD EPYC).", "r²SCAN single point with band energies (14 atoms, 24 k-points, bands at 9 k-points): 16 s on 4 vCPUs (AMD EPYC).", "r²SCAN+SOC single point with band energies, 3 runs (14 atoms, 24 k-points): from 16 s (bands at 32 k-points) to 56 s (bands at 131 k-points) on 16 vCPUs (AMD EPYC), summing to 1.9 min.", "r²SCAN+SOC single point with band energies, 2 runs (14 atoms, 24 k-points, bands at 182 k-points): 62 s to 3.2 min each on 16 vCPUs (Intel Xeon).", "BoltzTraP2, band interpolation and Boltzmann transport, 3 runs (14 atoms, 12 bands): from 10 s (297 irreducible k-points) to 16 s (561 irreducible k-points) on 4 vCPUs (AMD EPYC), summing to 40 s.", "BoltzTraP2, band interpolation and search for valleys (14 atoms, 12 bands, 203 irreducible k-points): 2 s on 4 vCPUs (AMD EPYC).", "Together these used 1.8 vCPU-hours."]}}